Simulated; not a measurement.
{"formula": "CaPu2Br6", "space_group": "C2/m", "property": "refractive index and optical absorption", "method": {"name": "r²SCAN+rVV10 by independent particles, moved to HSE06's gap, without excitons, local fields, phonons or spin–orbit coupling", "program": "dft", "known_error": "In our test on PbTe, whose gap spin–orbit coupling nearly closes, this method falsely made it a solar cell of 28% efficiency."}, "notes": ["Spin–orbit coupling, which is left out, splits a partly filled f shell, and may change the gap and this spectrum markedly.", "The onsets share the error of HSE06's gap. We have no test on such magnets, and in our tests on four magnetic dioxides of actinides HSE06 missed the measured gap by 0.3 eV on average.", "The remaining notes are on the crystal's structure and ground state.", "A partly filled 5f shell has several states in r²SCAN, and a calculation can end in one that is up to 0.1 eV per atom above the lowest, with another gap and another ranking of the magnetic orders. In our tests, r²SCAN put plutonium's dihalides, Pu₂Cl₅ and Pu₂Br₅ 50 to 150 meV per atom below mixtures of the metal and the trihalide. That is doubtful, since a study of the phase diagram of Pu and PuCl₃ found no lower chloride (Los Alamos report LADC-5728).", "r²SCAN puts the filled 5f levels of plutonium too high and the empty ones too low, so the real gap may be much wider than r²SCAN's, as it was by 1.5 to 2 eV in our tests of three dioxides.", "With spin–orbit coupling a gap in r²SCAN+rVV10 is usually too narrow, so it needn't be nearer the real one than the gap without.", "r²SCAN+rVV10 can choose the wrong magnetic order, or give one to a crystal that really has none."], "caution": "Some of these results are doubtful; see the notes after them.", "values": {"refractive_index_at_long_wavelengths": 2.35, "electronic_permittivity": 5.52, "refractive_index_at_589_nm": 1.69, "refractive_index_at_589_nm_by_polarisation": {"along b": 1.36, "along c": 1.91, "along a": 1.99}, "birefringence_at_long_wavelengths": 0.628, "birefringence_at_589_nm": 0.631, "abbe_number": null, "onset_of_direct_absorption_at_1_per_μm_eV": 1.27, "onset_above_band_gap_eV": 0.05, "onset_of_direct_absorption_at_10_per_μm_eV": 1.44, "direct_absorption_at_589_nm_per_μm": 15, "efficiency_of_an_ideal_solar_cell_0.5_μm_thick_by_direct_absorption_percent": 31.5}, "structure": {"cell": {"a": 17.324, "b": 4.303, "c": 7.735, "beta": 89.36}, "sites": [["Ca", "2a", 0, 0, 0], ["Pu", "4i", 0.3047, 0, 0.7261], ["Br", "4i", 0.1663, 0, -0.0047], ["Br", "4i", 0.1558, 0, 0.526], ["Br", "4i", 0.4831, 0, 0.7537]], "relaxed_in": "r²SCAN+rVV10", "starting_structure": "a calculated one from the Alexandria database"}, "ground_state": {"method": "r²SCAN+rVV10", "program": "dft", "energy_above_hull_meV_per_atom": 12, "magnetic_order": "ferromagnetic", "kind_of_order_is_decided_in_this_method": false}, "notes_on_the_results": {"notes": ["Spin–orbit coupling takes much of r²SCAN+rVV10's gap, so this spectrum, which lacks it, may be far from the real one.", "Every transition is moved up by 1.04 eV, which makes the least direct gap 1.25 eV, as in HSE06. The band gap in HSE06 is 1.22 eV, and without phonons nothing is absorbed between the two.", "The transition across r²SCAN+rVV10's least direct gap, at Γ, is weak: its Kane energy 2|p|²/m is 0.02 eV, as a mean over polarisations. No transition at that point up to 3.0 eV higher has a mean Kane energy of 1 eV.", "Some polarisation reaches 1 per μm at 1.26 eV, and at 1.39 eV all of them do, a spread of 0.13 eV. The first polarisation lies along b and the last nearly perpendicular to the bc plane, 90° apart.", "Up to 8 eV, the mean ε₂, smoothed by 0.1 eV, has a peak of 6.7 at 1.6 eV.", "Light of 589 nm lies above the direct gap, so the index there is the real part of a complex one, which we haven't tested and which can change fast with the wavelength. The mean index doesn't rise from 656 nm to 486, where it is 1.66 and 1.60, so it has no Abbe number.", "Sunlight (AM1.5G) offers 38.9 mA/cm² above the band gap of 1.22 eV, of which a film 500 nm thick on a mirror, with no reflection at its front, absorbs 37.0. With only the radiative loss of a perfect absorber with that gap, a film's efficiency would be 31.5%. That is as uncertain as the absorption near the edge.", "The shift exceeds the gap that it corrects, so the strength of the absorption near the edge is uncertain. Where that absorption is strong, the index is uncertain too, even at long wavelengths. In a magnet one shift for all transitions is crude, and those within an ion's own shell, which colour many such crystals, are missing. With Pu, spin–orbit coupling could lower the edge by anything from almost nothing to about 1.2 eV, and no value from this spectrum is corrected for that. If p, d or f levels of Pu form a band edge, spin–orbit coupling mixes them, which can brighten a weak or forbidden transition, though not one that parity forbids, and can shrink the spread between polarisations. r²SCAN+rVV10 misplaces the f levels of Pu, so the transitions from or to them are unreliable.", "The remaining notes are on the crystal's structure and ground state.", "The crystal's relaxation moved far from the starting structure.", "The crystal's strongest bonds, judged by their lengths, formed layers before its relaxation, and now form a three-dimensional network.", "The ground state's moments on plutonium are the spins alone, without the orbital moments that spin–orbit coupling brings. The real moments on plutonium, and their order, may be quite different, or they may vanish.", "The magnetic order is undecided, since the lowest states are too close to rank with confidence.", "The gap depends on the order: in r²SCAN+rVV10 and on the same k-points, another state, with opposed spins and no net moment, has a gap that is 0.05 eV wider."]}, "run_times": {"this_property": ["HSE06 single point with band energies, 2 runs (9 atoms, 30 k-points, bands at 6 k-points, spin-polarised): 7.4 to 7.8 min each on 16 vCPUs (Intel Xeon).", "PBEsol+U single point, 2 runs (9 atoms, 10 k-points, spin-polarised): 18 to 21 s each on 4 vCPUs (Intel Xeon).", "PBEsol+U search for the lowest filling of the orbitals (9 atoms, 10 k-points, spin-polarised, light settings): 35 s on 4 vCPUs (Intel Xeon).", "r²SCAN+rVV10 single point with independent-particle optics, 2 runs (9 atoms, 160 k-points, spin-polarised): 1.9 min (1 k-point for the optics, 42 empty bands) and 15 min (80 empty bands, k·p interpolation between the k-points) on 16 vCPUs (Intel Xeon).", "Together these used 8.7 vCPU-hours."]}}